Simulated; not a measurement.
{"formula": "Ba3Bi2CdO9", "space_group": "P-3m1", "property": "electric field gradients and quadrupole couplings", "method": {"name": "r²SCAN", "program": "dft", "known_error": "In our tests on 74 crystals, 83 quadrupole couplings of various elements lay typically 10% from the measured ones, and within 25% four times in five, though small ones can be far off."}, "notes": ["The gradients are for atoms at rest. Vzz is the tensor's principal value of largest size. A coupling is the size of eQVzz/h, for the isotope's tabulated quadrupole moment Q (Stone, IAEA, INDC(NDS)-0833, 2021, and for Bi arXiv:2503.19488). A site's number counts its element's sites in the structure's order. The gradients are calculated with harder PAW data than usual, which can change the gradients at elements other than Bi by about a tenth.", "Spin–orbit coupling is left out, which can move the gradients at and beside Bi. In our tests it moved some heavy elements' by next to nothing, and Bi's in Bi₂Se₃ by over half."], "caution": "Some of these results are doubtful; see the notes after them.", "values": {"sites": {"Ba1": {"Vzz_1e21_V_per_m2": -3.57, "asymmetry": 0.0, "isotope": "137Ba", "quadrupole_coupling_size_MHz": 20.4, "highest_NQR_line_MHz": 10.2}, "Ba2": {"Vzz_1e21_V_per_m2": 2.16, "asymmetry": 0.0, "isotope": "137Ba", "quadrupole_coupling_size_MHz": 12.3, "highest_NQR_line_MHz": 6.17}, "Bi": {"Vzz_1e21_V_per_m2": 10.0, "asymmetry": 0.0, "Vzz_axis": "along c", "isotope": "209Bi", "quadrupole_coupling_size_MHz": 103, "highest_NQR_line_MHz": 17.1}, "Cd": {"Vzz_1e21_V_per_m2": -1.76, "asymmetry": 0.0}, "O1": {"Vzz_1e21_V_per_m2": 14.1, "asymmetry": 0.01, "isotope": "17O", "quadrupole_coupling_size_MHz": 8.72, "highest_NQR_line_MHz": 2.61}, "O2": {"Vzz_1e21_V_per_m2": 12.1, "asymmetry": 0.0, "isotope": "17O", "quadrupole_coupling_size_MHz": 7.52, "highest_NQR_line_MHz": 2.26}}}, "structure": {"cell": {"a": 6.045, "c": 7.436}, "sites": [["Ba", "1a", 0, 0, 0], ["Ba", "2d", "1/3", "2/3", 0.3427], ["Bi", "2d", "1/3", "2/3", 0.8299], ["Cd", "1b", 0, 0, 0.5], ["O", "3e", 0.5, 0, 0], ["O", "6i", 0.1706, 0.8294, 0.6774]], "relaxed_in": "r²SCAN", "starting_structure": "a calculated one from the Alexandria database"}, "ground_state": {"method": "r²SCAN", "program": "dft", "energy_above_hull_meV_per_atom": 5, "magnetic_order": "none"}, "notes_on_the_results": {"notes": ["By Löwdin's projections, Bi's p orbital along the axis of Vzz holds 0.57 electrons, and the two across it 0.57 each on average. These counts move charge from anions to cations, so they compare only between sites with like neighbours, and to about 0.03 electron. In our tests an imbalance of under 0.2 electron followed the gradient poorly.", "At Ba1, Ba2, Cd, O1 and O2, a coarser mesh of k-points may change the gradient by up to a quarter, or by 0.04 × 10²¹ V/m² where it is small.", "The remaining notes are on the crystal's structure and ground state.", "The ground state's bands, in r²SCAN, touch or overlap only slightly, and that functional can close a real gap."]}, "run_times": {"this_property": ["r²SCAN single point with electric field gradients, 2 runs (15 atoms, 800 eV cutoff): 8 s (448 k-points) and 17 s (972 k-points) on 16 vCPUs (AMD EPYC).", "r²SCAN single point (15 atoms, 448 k-points): 13 s on 16 vCPUs (Intel Xeon).", "Together these used 10 vCPU-minutes."]}}